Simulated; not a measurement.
{"formula": "RbNa3Ga4Se6", "space_group": "C2/m", "property": "electric field gradients and quadrupole couplings", "method": {"name": "r²SCAN+rVV10", "program": "dft", "known_error": "In our tests on 74 crystals, 83 quadrupole couplings of various elements lay typically 10% from the measured ones, and within 25% four times in five, though small ones can be far off."}, "notes": ["The gradients are for atoms at rest. Vzz is the tensor's principal value of largest size. A coupling is the size of eQVzz/h, for the isotope's tabulated quadrupole moment Q (Stone, IAEA, INDC(NDS)-0833, 2021). A site's number counts its element's sites in the structure's order.", "The remaining notes are on the crystal's structure and ground state.", "The gap in r²SCAN+rVV10 is typically 20 to 30% too narrow, by our tests."], "caution": "Some of these results are doubtful; see the notes after them.", "values": {"sites": {"Rb": {"Vzz_1e21_V_per_m2": -3.03, "asymmetry": 0.27, "isotope": "87Rb", "quadrupole_coupling_size_MHz": 9.77, "highest_NQR_line_MHz": 4.95}, "Na1": {"Vzz_1e21_V_per_m2": -0.88, "asymmetry": 0.15, "isotope": "23Na", "quadrupole_coupling_size_MHz": 2.22, "highest_NQR_line_MHz": 1.11}, "Na2": {"Vzz_1e21_V_per_m2": -0.48, "asymmetry": 0.81, "isotope": "23Na", "quadrupole_coupling_size_MHz": 1.22, "highest_NQR_line_MHz": 0.671}, "Ga": {"Vzz_1e21_V_per_m2": -8.5, "asymmetry": 0.07, "Vzz_axis": "towards a neighbouring Ga", "isotope": "69Ga", "quadrupole_coupling_size_MHz": 35.1, "highest_NQR_line_MHz": 17.6}, "Se1": {"Vzz_1e21_V_per_m2": -20.6, "asymmetry": 0.6}, "Se2": {"Vzz_1e21_V_per_m2": -17.3, "asymmetry": 0.96}}}, "structure": {"cell": {"a": 6.809, "b": 12.159, "c": 8.897, "beta": 105.1}, "sites": [["Rb", "2a", 0, 0, 0], ["Na", "2d", 0, 0.5, 0.5], ["Na", "4g", 0, 0.3358, 0], ["Ga", "8j", 0.0522, 0.1636, 0.6398], ["Se", "4i", 0.2623, 0, 0.7419], ["Se", "8j", 0.2417, 0.1782, 0.2449]], "relaxed_in": "r²SCAN+rVV10", "starting_structure": "a calculated one, made by putting other elements into a structure from the Materials Project or the Crystallography Open Database and relaxing it with the learned potential PET-OMat"}, "ground_state": {"method": "r²SCAN+rVV10", "program": "dft", "energy_above_hull_meV_per_atom": 28, "magnetic_order": "none"}, "notes_on_the_results": {"notes": ["Among the atoms of Ga, Vzz lies along 2 different directions.", "By Löwdin's projections, Ga's p orbital along the axis of Vzz holds 0.75 electrons, and the two across it 0.54 each on average. These counts move charge from anions to cations, so they compare only between sites with like neighbours, and to about 0.03 electron. In our tests such counts followed large changes of a gradient, but not always those of about 10%.", "Where the asymmetry is near 1, Vzz's sign and axis say little."]}, "run_times": {"this_property": ["r²SCAN+rVV10 single point with electric field gradients (14 atoms, 120 k-points): 17 s on 16 vCPUs (Intel Xeon).", "r²SCAN+rVV10 single point (14 atoms, 120 k-points): 37 s on 16 vCPUs (Intel Xeon).", "Together these used 14 vCPU-minutes."]}}